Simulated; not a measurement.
{"formula": "LaCrAsO", "space_group": "P4/nmm", "property": "relaxed structure and formation energy", "method": {"name": "r²SCAN", "program": "dft", "known_error": "On magnetic metals in our tests, it missed measured formation enthalpies by 0.08 eV per atom and volumes by 2% on average. Its competing phases and elements may have used any of our builds. Put on one zero, their energies agreed within 0.13 meV per atom in nine of ten, but about one magnetic run in fifty ended in another state."}, "notes": ["A learned potential took the relaxation's first steps, and DFT finished it. No distortion of lower symmetry was looked for, except any that an order of spins or orbitals brings, so the crystal may be unstable against one.", "The hull is built from a list of measured and predicted phases of these elements, in the same method. Most of those were relaxed by a learned potential and then loosely by DFT, which in a few left the potential's cell as it was.", "In our tests the cohesive energies of 22 transition metals missed by 0.4 eV per atom on average, and a compound carries its elements' errors in proportion.", "The states at the Fermi level are averaged over about 0.1 eV.", "r²SCAN can give a metal moments that are too large, or that the real one lacks, and can choose the wrong order."], "values": {"formation_energy_eV_per_atom": -2.031, "energy_above_hull_meV_per_atom": 0, "cohesive_energy_eV_per_atom": 5.31, "band_gap_eV": 0.0, "states_at_fermi_level_per_eV_per_atom": 0.51, "unenhanced_sommerfeld_coefficient_mJ_per_K2_per_mol_of_atoms": 1.2, "density_g_per_cm3": 6.19, "volume_Å3_per_atom": 18.9, "magnetic_order": "antiferromagnetic", "kind_of_order_is_decided_in_this_method": true, "net_moment_μB_per_formula_unit": 0.0, "dimensions_of_bonding": 3, "is_polar": false, "nearest_neighbours_Å": {"La–O": 2.38, "Cr–As": 2.53}, "neighbours": {"La": "4 O at 2.38 Å and 4 As at 3.41 Å [LaO₄As₄ square antiprism]", "Cr": "4 As at 2.53 Å and 4 Cr at 2.88 Å [CrAs₄ tetrahedron]", "As": "4 Cr at 2.53 Å and 4 La at 3.41 Å", "O": "4 La at 2.38 Å"}, "shortest_distances_of_other_pairs_Å": {"La–La": 3.78, "La–Cr": 3.9}, "lowest_mixture_of_other_formulas": [{"formula": "LaCrO3", "space_group": "Pnma", "share_of_atoms": 0.417, "formation_energy_eV_per_atom": -3.185, "structure_is_from": "the Materials Project"}, {"formula": "LaAs", "space_group": "Fm-3m", "share_of_atoms": 0.333, "formation_energy_eV_per_atom": -1.838, "structure_is_from": "the Materials Project"}, {"formula": "CrAs", "space_group": "P6_3/mmc", "share_of_atoms": 0.167, "formation_energy_eV_per_atom": -0.404, "structure_is_from": "the Materials Project"}, {"formula": "Cr", "share_of_atoms": 0.083}], "energy_above_that_mixture_meV_per_atom": -24}, "measured": ["Measured at 300 K: a = 4.041 Å and c = 8.986 Å (Park et al., Inorganic Chemistry, 2013; COD 4336803). The relaxed volume is 3.0% larger. In the measured cell, the relaxed fractional coordinates put every atom within 0.03 Å of its measured place.", "The measured magnetic order is antiferromagnetic, in a G-type pattern (quoted by Lin et al., Materials, 2022).", "A real order can be non-collinear, or repeat over a longer distance than any of the few arrangements that are calculated.", "Measured: volume 18.34 Å³/atom (300 K, diffraction)."], "structure": {"origin_choice": 2, "cell": {"a": 4.076, "c": 9.102}, "sites": [["La", "2c", 0.25, 0.25, 0.3657], ["Cr", "2a", 0.75, 0.25, 0], ["As", "2c", 0.25, 0.25, 0.8349], ["O", "2b", 0.75, 0.25, 0.5]], "relaxed_in": "r²SCAN", "before_relaxation": {"source": "a measured one from the Crystallography Open Database", "space_group": "P4/nmm", "origin_choice": 2, "cell": {"a": 4.041, "c": 8.986}, "sites": [["La", "2c", 0.25, 0.25, 0.3635], ["Cr", "2a", 0.75, 0.25, 0], ["As", "2c", 0.25, 0.25, 0.8375], ["O", "2b", 0.75, 0.25, 0.5]]}}, "notes_on_the_results": {"notes": ["Through its 4 As and 4 O, La shares faces with 4 La, edges with 4 La and 4 Cr, and corners with 4 La and 8 Cr. Through its 4 As, Cr shares edges with 4 La and 4 Cr, and corners with 8 La and 4 Cr (Cr–As–Cr 107°).", "The formation energy is relative to double hcp La, antiferromagnetic bcc Cr, black As (not its usual form) and O₂ molecules.", "No other structure of this formula was found to lie lower.", "The relaxed crystal is itself among the listed phases, one from the Materials Project, and the Materials Project or the COD lists a sample in its space group."]}, "run_times": {"relaxation_and_ground_state": ["r²SCAN single point, 8 runs (8 atoms): from 6 s (294 k-points, light settings) to 18 s (576 k-points, spin-polarised) on 4 vCPUs (AMD EPYC), summing to 88 s.", "r²SCAN single point, 10 runs (spin-polarised): from 8 s (16 atoms, 196 k-points, light settings) to 28 s (32 atoms, 144 k-points) on 16 vCPUs (AMD EPYC), summing to 2.4 min.", "r²SCAN relaxation, 4 runs (spin-polarised): from 12 s (8 atoms, 294 k-points, 6 steps) to 61 s (32 atoms, 98 k-points, 7 steps) on 16 vCPUs (AMD EPYC), summing to 2.1 min.", "r²SCAN single point with band energies (16 atoms, 288 k-points, bands at 100 k-points, spin-polarised): 29 s on 16 vCPUs (AMD EPYC).", "Together these used 86 vCPU-minutes."]}}